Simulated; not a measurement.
{"formula": "MgHgO2", "space_group": "R-3m", "property": "point defect", "of": {"defect": "Li on Mg's site"}, "method": {"name": "HSE06 supercell at one k-point, with the atoms held where r²SCAN left them after a search in PBEsol, and corrected for its size", "program": "VASP 6.6.1, with our DFT code for the band gap and the permittivities, and pydefect 0.10.1 for the correction", "known_error": "Only two deep acceptors' levels were checked, which were 0.06 and 0.13 eV deeper than measured; it binds localised holes less deeply than our study in r²SCAN, by up to 2 eV in the widest gaps."}, "notes": ["Charges from +1 to −1 were calculated, in a supercell of 64 atoms whose images lie 9.5 Å apart. There, at one mean-value k-point, away from Γ, VASP relaxed nine defect structures with PBEsol, and then, with r²SCAN, the best at each charge that the defect held. A relaxation stops, often at its first step in the second functional, once it is predicted to gain under 4 meV more in the first or 8 meV in the second, and that gain is counted. One that runs out of steps may have up to 50 meV left. The size correction (after Kumagai and Oba) uses a static permittivity of 7.3 to 9.9 by axis.", "Only the nearest neighbours are listed, so longer bonds may be left out.", "The remaining notes are on the crystal's structure and ground state.", "The gap in r²SCAN is typically 20 to 30% too narrow, by our tests.", "With spin–orbit coupling a gap in r²SCAN is usually too narrow, so it needn't be nearer the real one than the gap without."], "caution": "Some of these results are doubtful; see the notes after them.", "structure": {"cell": {"a": 3.199, "c": 18.042}, "sites": [["Mg", "3a", 0, 0, 0], ["Hg", "3b", 0, 0, 0.5], ["O", "6c", 0, 0, 0.3905]], "relaxed_in": "r²SCAN", "starting_structure": "a calculated one, made by putting other elements into a structure from the Materials Project or the Crystallography Open Database and relaxing it with the learned potential PET-OMat"}, "values": {"host_band_gap_eV": 3.21, "stable_charges": [0, -1], "further_charges_may_be_stable": true, "transition_levels": [{"charges": "0/-1", "above_valence_band_eV": 0.66, "below_conduction_band_eV": 2.55}]}, "ground_state": {"method": "r²SCAN", "program": "our DFT code", "energy_above_hull_meV_per_atom": 0, "magnetic_order": "none"}, "notes_on_the_results": {"notes": ["VASP then ran HSE06 on two of the defect's structures and on the perfect cell, with the atoms held. Those are the states that were stable in r²SCAN or might become so, and the hybrid hasn't tested any other charge. The valence-band top is the perfect cell's highest level, moved by r²SCAN's step from its k-point to the true top, and the gap of 3.2 eV is HSE06's by our DFT code. These values leave out spin–orbit coupling, which narrows the ground state's gap by 0.13 eV.", "As the Fermi level rises through the gap, the defect's charge goes from 0 to −1. (0/−1) lies 0.66 eV above the valence-band top and 2.55 eV below the conduction-band bottom. No positive state was found to be stable in the gap (but no starting structure put a second hole into the first one's distortion).", "Counting from the valence-band top, the study from r²SCAN's energies, in the same gap, has (0/−1) at 0.76 eV. That study's energy at a charge of 0 isn't plain r²SCAN's, whose self-interaction tends to spread a carrier. The trapped hole's energy is taken from its orbital, as calculated in the same structure without that carrier.", "At a charge of −1, it has 6 O at 2.16 to 2.20 Å, where Mg had 6 O at 2.12 Å. At a charge of 0, with one unpaired electron and 70% of the atoms' spin on one O, it has 5 O at 1.96 to 2.21 Å, where Mg had 6 O at 2.12 Å (of which 1 O is now 2.58 Å away).", "With self-interaction taken out, the study in r²SCAN traps a hole 0.76 eV from the valence-band top, at a charge of 0. Methods can differ by half an eV or more on such a carrier, even on one structure.", "HSE06 often makes so wide a gap too narrow, by a few tenths of an eV or, in the widest, by over 2 eV, so levels may lie further from one edge or both than is given, and one just inside the true gap may be missed."]}, "run_times": {"this_property": ["Our DFT code, r²SCAN single point (4 atoms, 196 k-points): 3 s on 4 vCPUs (AMD EPYC 9R45).", "Our DFT code, HSE06 single point with band energies (4 atoms, 196 k-points, bands at 3 k-points): 15 s on 16 vCPUs (Intel Xeon).", "Our DFT code, r²SCAN single point with band energies (4 atoms, 432 k-points, bands at 4 k-points): 4 s on 4 vCPUs (Intel Xeon 6975P-C).", "Our DFT code, r²SCAN DFPT Γ-point phonons, permittivity and Born charges with their ground state (4 atoms, 338 k-points, further k-points of its own for the field's response): 25 s on 4 vCPUs (Intel Xeon 6975P-C).", "pydefect, finite-size charge corrections, 13 runs: 3 to 6 s each on 4 vCPUs (AMD EPYC), summing to 45 s.", "Its runs, timed or not, include those on the perfect crystal, and the semilocal search for the defect's structures."]}}